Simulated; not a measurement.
{"formula": "Pd2Sc2O7", "space_group": "Fd-3m", "property": "large polarons", "method": {"name": "r²SCAN, by Fröhlich's model and Feynman's solution of it, from the band masses, the Born charges and the vibrations at Γ", "program": "dft", "known_error": "In our tests on six simple semiconductors and halides, the electrons' coupling lay within 20% of the value that follows from measurements in five (listed by Devreese, arXiv:cond-mat/0004497) and was half of it in CuCl (whose measured phonon we took from memory), and holes, edges of d or f bands and compounds of Pb, Bi or Po weren't tested."}, "notes": ["Masses are in electron masses, at the polar phonons' energy from each band edge, and α is the Fröhlich coupling. The model leaves out short-range forces, which can trap a carrier whatever its α.", "The remaining notes are on the crystal's structure and ground state.", "In our tests on compounds of Rh, Ir, Pd, Pt or Au with oxygen or a halogen, the gap in r²SCAN was typically 30 to 50% narrower than HSE06's, which may itself be too wide."], "values": {"electron_frohlich_coupling": 1.24, "electron_polaron_binding_meV": 62, "electron_polaron_mass_m_e": 1.3, "hole_frohlich_coupling": 1.78, "hole_polaron_binding_meV": 90, "hole_polaron_mass_m_e": 2.9, "mean_longitudinal_polar_phonon_meV": 49}, "structure": {"origin_choice": 2, "cell": {"a": 9.809}, "sites": [["Pd", "16c", 0, 0, 0], ["Sc", "16d", 0.5, 0.5, 0.5], ["O", "8b", 0.375, 0.375, 0.375], ["O", "48f", 0.3468, 0.125, 0.125]], "relaxed_in": "r²SCAN", "starting_structure": "a calculated one from the Alexandria database"}, "ground_state": {"method": "r²SCAN", "program": "dft", "energy_above_hull_meV_per_atom": 0, "magnetic_order": "none"}, "notes_on_the_results": {"notes": ["ε∞ is 8.23 and ε₀ is 20.2, and 1/ε∞ − 1/ε₀, as a mean over directions, is 0.0720. The longitudinal polar modes that screen most lie between 26 and 89 meV. One mean stands for them only roughly.", "Electrons, at Γ: the conductivity mass is 1.0, and α uses ⟨√m⟩² = 1.0, over 2 bands. Summed over the polar modes, α is 1.24, and with a mean phonon of 49 meV the length √(ħ/2mω) is 8.8 Å. The polaron is bound by 62.0 meV, and its mass is 1.3. By direction and band, the masses run from about 0.59 to 2.0 or more, so one mass stands for them only roughly.", "Holes, at X: the conductivity mass is 2.1, and α uses ⟨√m⟩² = 2.1, over 2 bands. Summed over the polar modes, α is 1.78, and with a mean phonon of 49 meV the length √(ħ/2mω) is 6.1 Å. The polaron is bound by 90.0 meV, and its mass is 2.9. The bands' mixing, which is left out, would make the polaron heavier."]}, "run_times": {"this_property": ["r²SCAN DFPT Γ-point phonons, permittivity and Born charges with their ground state (22 atoms, 4×4×4 k-mesh, further k-points of its own for the field's response): 52 s on 16 vCPUs (AMD EPYC).", "r²SCAN single point with band energies, 2 runs (22 atoms, 4×4×4 k-mesh): 8 s (bands at 49 k-points) and 9 s (bands at 56 k-points) on 16 vCPUs (AMD EPYC).", "Together these used 18 vCPU-minutes."]}}